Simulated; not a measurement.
{"material": "Ti₅Te₄ on F-terminated diamond(110)", "family": "contacts to diamond", "design": {"semiconductor": "diamond", "face": "(110)", "contact": "Ti5Te4", "termination": "F"}, "name": "Ti₅Te₄ on F-terminated diamond(110)", "semiconductor": "diamond", "semiconductor_face": "(110)", "contact": "Ti5Te4", "contact_structure": "relaxed from COD 2310397", "contact_space_group": "I4/m", "spin": "none, so any magnetic order is left out", "terminating_element": "F", "segregated_element": null, "method": "Periodic cells of alternating semiconductor and contact, each with two interfaces and its own orientation of the contact, which takes the strain. The learned potential PET-MAD chose each cell's endings and arrangement. Our DFT code then relaxed all but the semiconductor's middle in r²SCAN (PAW, 480 eV). A barrier joins r²SCAN's Fermi level to the bulk's HSE06 band edges through the electrostatic potential in that middle, with spin–orbit coupling in the valence edge. It and the interface energy are means of the cell's two interfaces. The interface energy is against the bulk semiconductor and the strained contact, whose strain energy is the learned potential's, at the chemical potentials given, which are in the middle of any range that is left free, and against the pure element for any added atoms. That with no reservoir has each cell at the potentials that favour it least, of those that the two crystals allow. A relaxation has settled once its forces are under 0.12 eV/Å and the next step promises under 0.03 eV, or once they are under 0.35 eV/Å and two steps have gained under 0.03 eV.", "check_against_measurements": {"summary": "This method failed its comparison with measurements on such contacts. Against published hole barriers of 38 contacts on bare or terminated diamond, it was 0.62 eV off (root mean square), and 0.31 eV too high on average. The difference between two contacts or terminations was 0.66 eV off, which ties with the 0.67 eV of predicting none. Compounds and interface energies are unchecked. That comparison came before terminated faces were made to keep their order, and a rerun of most of those cases was no better. The calculated gap is 5.30 eV, against a measured 5.47 (as quoted by Baumann and Nemanich, Journal of Applied Physics 83, 2072, 1998). So these values are this method's, and aren't known to be a real contact's.", "properties": {}}, "notes": ["the interface energy includes the added atoms' binding, against their own gas or crystal, so it can be negative", "every interface is clean and at 0 K; the search lets the outer 3 to 4 Å of each crystal mix, which for a reactive metal can take up most or all of the contact, as that may be only 11 Å thick", "the search is short and can miss the lowest arrangement, and the barriers have no image lowering or band bending", "the k-mesh is shifted to leave out the zone's centre, so states at a band's very edge aren't sampled; a negative barrier means that the Fermi level lies in the band, and its size is rough", "VASP supplied the band edges' small steps from the k-mesh to the true extrema, and the spin–orbit shift", "each face has one terminating atom for each of its outer atoms, and the search favoured arrangements that keep that layer on it under the contact"], "caution": "Some of these results are doubtful; see the notes after them.", "electron_barrier_eV": 0.51, "hole_barrier_eV": 4.79, "hse06_band_gap_eV": 5.3, "interface_energy_J_per_m2": -4.2, "interface_energy_with_no_reservoir_J_per_m2": -4.05, "values_are": "means over the cells", "cells_without_a_result": 0, "barrier_standard_error_eV": 0.12, "barrier_standard_error_is": "from the 0.23 eV by which such a contact's cells usually scatter", "chemical_potentials_against_the_elements_eV": {"C": 0.0, "Ti": -0.7, "Te": -0.87}, "cells": [{"contact_face": "(110)", "contact_strains_percent": [4.2, -4.7], "area_angstrom2": 53.8, "formula": "C180F24Te16Ti19", "electron_barrier_eV": 0.56, "hole_barrier_eV": 4.73, "interface_energy_J_per_m2": -4.34, "rough_electron_barriers_at_the_semiconductors_upper_and_lower_faces_from_the_field_in_its_middle_eV": [0.65, 0.48], "k_mesh": [4, 4, 1], "largest_force_eV_per_angstrom": 0.186, "relaxation_settled": true, "thickest_mixed_layer_angstrom": 0.0, "contact_atoms": 35, "contact_atoms_over_3.6_angstrom_from_the_semiconductors": 35, "structure_from_the_learned_potential": {"lattice_angstrom": [[2.518, 7.121, 0.0], [-7.553, 0.0, 0.0], [-0.125, 0.701, 37.571]], "species": ["Ti", "Ti", "Ti", "Ti", "Ti", "Ti", "Te", "Te", "Ti", "Ti", "Te", "Te", "F", "F", "F", "F", "F", "F", "F", "F", "F", "F", "F", "F", "C", "C", "C", "C", "C", "C", "C", "C", "C", "C", "C", "C", "C", "C", "C", "C", "C", "C", "C", "C", "C", "C", "C", "C", "C", "C", "C", "C", "C", "C", "C", "C", "C", "C", "C", "C", "C", "C", "C", "C", "C", "C", "C", "C", "C", "C", "C", "C", "C", "C", "C", "C", "C", "C", "C", "C", "C", "C", "C", "C", "C", "C", "C", "C", "C", "C", "C", "C", "C", "C", "C", "C", "C", "C", "C", "C", "C", "C", "C", "C", "C", "C", "C", "C", "C", "C", "C", "C", "C", "C", "C", "C", "C", "C", "C", "C", "C", "C", "C", "C", "C", "C", "C", "C", "C", "C", "C", "C", "C", "C", "C", "C", "C", "C", "C", "C", "C", "C", "C", "C", "C", "C", "C", "C", "C", "C", "C", "C", "C", "C", "C", "C", "C", "C", "C", "C", "C", "C", "C", "C", "C", "C", "C", "C", "C", "C", "C", "C", "C", "C", "C", "C", "C", "C", "C", "C", "C", "C", "C", "C", "C", "C", "C", "C", "C", "C", "C", "C", "C", "C", "C", "C", "C", "C", "C", "C", "C", "C", "C", "C", "F", "F", "F", "F", "F", "F", "F", "F", "F", "F", "F", "F", "Te", "Te", "Ti", "Te", "Te", "Ti", "Ti", "Ti", "Ti", "Ti", "Ti", "Te", "Te", "Ti", "Ti", "Te", "Te", "Te", "Te", "Ti", "Ti", "Te", "Te"], "cartesian_positions_angstrom": [[-2.865, 0.182, -14.919], [-1.601, 3.771, -14.915], [-3.029, 6.181, -14.54], [-4.295, 2.621, -14.543], [0.516, 1.486, -14.037], [1.776, 5.056, -14.03], [-0.74, 5.456, -12.847], [-2.003, 1.894, -12.861], [-4.528, 0.706, -12.459], [-3.273, 4.267, -12.459], [-4.509, 6.639, -12.105], [-5.771, 3.075, -12.108], [-3.772, 1.311, -9.428], [-3.775, 4.872, -9.416], [1.256, 4.879, -9.41], [-1.258, 4.889, -9.401], [-6.312, 1.323, -9.404], [-1.248, 1.312, -9.407], [0.014, 6.594, -9.352], [-2.52, 3.024, -9.337], [-2.529, 6.586, -9.341], [-0.003, 3.039, -9.349], [-5.028, 3.009, -9.314], [-5.032, 6.58, -9.305], [-3.775, 0.855, -8.141], [-3.775, 4.419, -8.126], [-1.262, 4.42, -8.126], [1.259, 4.421, -8.129], [-6.293, 0.859, -8.119], [-1.259, 0.856, -8.126], [-2.518, 0.02, -8.118], [-5.033, 0.025, -8.113], [-0.001, 3.585, -8.112], [-2.516, 3.584, -8.106], [-5.034, 3.589, -8.094], [0.001, 0.024, -8.08], [-1.259, 5.357, -6.924], [-3.772, 5.364, -6.926], [1.258, 5.36, -6.923], [-3.772, 1.796, -6.93], [0.001, 6.221, -6.918], [-1.262, 1.798, -6.926], [-6.295, 1.798, -6.919], [-2.516, 6.224, -6.914], [-2.52, 2.659, -6.915], [-0.002, 2.66, -6.915], [-5.032, 2.662, -6.908], [-5.034, 6.22, -6.9], [-1.262, 0.89, -5.659], [-3.776, 0.893, -5.668], [-1.257, 4.448, -5.66], [-2.52, 3.56, -5.66], [-3.775, 4.456, -5.66], [1.256, 4.451, -5.662], [-5.034, 0.002, -5.657], [-6.295, 0.894, -5.654], [-0.002, 7.12, -5.661], [0.001, 3.556, -5.656], [-5.035, 7.121, -5.648], [-5.033, 3.564, -5.658], [-2.516, 2.677, -4.402], [-1.26, 1.783, -4.404], [-1.262, 5.339, -4.402], [-3.774, 1.784, -4.405], [-6.289, 1.786, -4.4], [-5.038, 6.232, -4.397], [-2.514, 6.233, -4.402], [0.0, 2.671, -4.4], [-3.774, 5.344, -4.4], [-5.03, 2.676, -4.405], [-0.005, 6.231, -4.405], [1.258, 5.342, -4.403], [-2.518, 0.0, -3.147], [-1.259, 4.451, -3.147], [-2.518, 3.561, -3.147], [-3.777, 0.89, -3.147], [-7.553, 0.0, -3.147], [1.259, 4.451, -3.147], [0.0, 3.561, -3.147], [-1.259, 0.89, -3.147], [-5.036, 0.0, -3.147], [-3.777, 4.451, -3.147], [-5.036, 3.561, -3.147], [-6.294, 0.89, -3.147], [-1.259, 1.78, -1.888], [0.0, 6.231, -1.888], [-1.259, 5.341, -1.888], [-2.518, 2.67, -1.888], [-6.294, 1.78, -1.888], [-5.036, 6.231, -1.888], [1.259, 5.341, -1.888], [0.0, 2.67, -1.888], [-3.777, 1.78, -1.888], [-2.518, 6.231, -1.888], [-3.777, 5.341, -1.888], [-5.036, 2.67, -1.888], [0.0, 3.561, -0.629], [-1.259, 0.89, -0.629], [-2.518, 0.0, -0.629], [-1.259, 4.451, -0.629], [-5.036, 3.561, -0.629], [-6.294, 0.89, -0.629], [0.0, 0.0, -0.629], [1.259, 4.451, -0.629], [-2.518, 3.561, -0.629], [-3.777, 0.89, -0.629], [-5.036, 0.0, -0.629], [-3.777, 4.451, -0.629], [1.259, 5.341, 0.629], [0.0, 2.67, 0.629], [-1.259, 1.78, 0.629], [0.0, 6.231, 0.629], [-3.777, 5.341, 0.629], [-5.036, 2.67, 0.629], [-6.294, 1.78, 0.629], [-5.036, 6.231, 0.629], [-1.259, 5.341, 0.629], [-2.518, 2.67, 0.629], [-3.777, 1.78, 0.629], [-2.518, 6.231, 0.629], [-7.553, 0.0, 1.888], [1.259, 4.451, 1.888], [0.0, 3.561, 1.888], [-1.259, 0.89, 1.888], [-5.036, 0.0, 1.888], [-3.777, 4.451, 1.888], [-5.036, 3.561, 1.888], [-6.294, 0.89, 1.888], [-2.518, 0.0, 1.888], [-1.259, 4.451, 1.888], [-2.518, 3.561, 1.888], [-3.777, 0.89, 1.888], [-6.294, 1.78, 3.147], [-5.036, 6.231, 3.147], [1.259, 5.341, 3.147], [0.0, 2.67, 3.147], [-3.777, 1.78, 3.147], [-2.518, 6.231, 3.147], [-3.777, 5.341, 3.147], [-5.036, 2.67, 3.147], [-1.259, 1.78, 3.147], [0.0, 6.231, 3.147], [-1.259, 5.341, 3.147], [-2.518, 2.67, 3.147], [-5.037, 0.002, 4.398], [-3.775, 0.892, 4.398], [-0.0, 3.564, 4.395], [-1.262, 4.452, 4.399], [1.256, 4.453, 4.402], [-2.523, 3.565, 4.402], [-3.781, 4.455, 4.396], [-2.522, -0.004, 4.396], [-5.039, 3.562, 4.404], [-7.552, -0.001, 4.406], [-6.294, 0.892, 4.396], [-1.266, 0.886, 4.406], [1.26, 5.344, 5.656], [-0.001, 6.232, 5.654], [-1.261, 5.342, 5.655], [-2.525, 6.233, 5.655], [-6.292, 1.782, 5.654], [-3.78, 1.779, 5.653], [-0.001, 2.677, 5.659], [-5.033, 2.674, 5.664], [-5.038, 6.231, 5.663], [-1.26, 1.78, 5.657], [-2.52, 2.672, 5.656], [-3.785, 5.339, 5.651], [-3.782, 0.895, 6.904], [-1.262, 4.454, 6.907], [-0.006, 7.123, 6.916], [-0.002, 3.568, 6.919], [-5.035, 0.003, 6.919], [-6.297, 0.89, 6.91], [-1.259, 0.888, 6.914], [-5.037, 7.125, 6.915], [-3.782, 4.448, 6.906], [1.26, 4.455, 6.914], [-2.522, 3.566, 6.916], [-5.037, 3.563, 6.92], [-3.778, 1.795, 8.16], [-1.263, 5.349, 8.169], [-6.303, 1.796, 8.166], [-3.78, 5.353, 8.158], [-2.518, 2.657, 8.175], [-2.522, 6.215, 8.18], [-0.003, 2.661, 8.183], [-1.261, 1.794, 8.164], [1.264, 5.359, 8.171], [0.003, 6.213, 8.182], [-5.047, 2.655, 8.188], [-5.032, 6.224, 8.183], [-3.78, 0.865, 9.341], [-1.261, 4.429, 9.368], [-3.776, 4.428, 9.358], [-1.26, 0.868, 9.362], [-6.291, 0.87, 9.356], [-5.034, 0.032, 9.377], [1.255, 4.437, 9.372], [-2.521, 3.588, 9.383], [-2.524, 0.032, 9.379], [0.001, 3.594, 9.388], [0.003, 0.036, 9.392], [-5.039, 3.599, 9.402], [-3.791, 1.444, 10.56], [-1.261, 4.982, 10.591], [-3.767, 5.008, 10.578], [-6.273, 1.435, 10.588], [1.244, 4.99, 10.602], [-1.262, 1.428, 10.599], [-0.016, 6.697, 10.663], [-2.513, 6.697, 10.661], [-0.001, 3.134, 10.666], [-2.518, 3.133, 10.66], [-5.031, 6.703, 10.676], [-5.034, 3.159, 10.706], [-3.671, 1.113, 13.474], [-2.486, 4.776, 13.48], [-4.876, 3.472, 13.688], [0.219, 2.152, 14.156], [1.414, 5.815, 14.264], [-2.288, 2.691, 15.297], [-1.135, 6.245, 15.34], [-5.094, 1.634, 15.854], [-3.901, 5.026, 15.865], [0.936, 3.905, 16.227], [-0.241, 0.432, 16.277], [-2.787, 0.865, 17.36], [-1.557, 4.386, 17.376], [-2.802, 6.743, 17.998], [-4.043, 3.183, 18.134], [-6.594, 2.022, 18.274], [-5.367, 5.561, 18.254], [-1.7, 6.411, 20.594], [-2.912, 2.845, 20.637], [-5.477, 1.708, 20.803], [-4.252, 5.218, 20.792], [-0.445, 0.464, 21.489], [0.802, 4.036, 21.502]]}, "structure_relaxed_in_r2scan": {"lattice_angstrom": [[2.518, 7.121, 0.0], [-7.553, 0.0, 0.0], [-0.076, 0.73, 38.846]], "species": ["Ti", "Ti", "Ti", "Ti", "Ti", "Ti", "Te", "Te", "Ti", "Ti", "Te", "Te", "F", "F", "F", "F", "F", "F", "F", "F", "F", "F", "F", "F", "C", "C", "C", "C", "C", "C", "C", "C", "C", "C", "C", "C", "C", "C", "C", "C", "C", "C", "C", "C", "C", "C", "C", "C", "C", "C", "C", "C", "C", "C", "C", "C", "C", "C", "C", "C", "C", "C", "C", "C", "C", "C", "C", "C", "C", "C", "C", "C", "C", "C", "C", "C", "C", "C", "C", "C", "C", "C", "C", "C", "C", "C", "C", "C", "C", "C", "C", "C", "C", "C", "C", "C", "C", "C", "C", "C", "C", "C", "C", "C", "C", "C", "C", "C", "C", "C", "C", "C", "C", "C", "C", "C", "C", "C", "C", "C", "C", "C", "C", "C", "C", "C", "C", "C", "C", "C", "C", "C", "C", "C", "C", "C", "C", "C", "C", "C", "C", "C", "C", "C", "C", "C", "C", "C", "C", "C", "C", "C", "C", "C", "C", "C", "C", "C", "C", "C", "C", "C", "C", "C", "C", "C", "C", "C", "C", "C", "C", "C", "C", "C", "C", "C", "C", "C", "C", "C", "C", "C", "C", "C", "C", "C", "C", "C", "C", "C", "C", "C", "C", "C", "C", "C", "C", "C", "C", "C", "C", "C", "C", "C", "F", "F", "F", "F", "F", "F", "F", "F", "F", "F", "F", "F", "Te", "Te", "Ti", "Te", "Te", "Ti", "Ti", "Ti", "Ti", "Ti", "Ti", "Te", "Te", "Ti", "Ti", "Te", "Te", "Te", "Te", "Ti", "Ti", "Te", "Te"], "cartesian_positions_angstrom": [[-2.871, 0.156, -15.617], [-1.593, 3.772, -15.616], [-3.05, 6.156, -15.224], [-4.309, 2.624, -15.221], [0.492, 1.459, -14.695], [1.741, 5.026, -14.684], [-0.752, 5.433, -13.543], [-1.993, 1.87, -13.574], [-4.495, 0.699, -13.285], [-3.252, 4.224, -13.258], [-4.476, 6.599, -12.725], [-5.752, 3.042, -12.724], [-3.772, 1.337, -9.385], [-3.772, 4.899, -9.382], [1.259, 4.894, -9.386], [-1.25, 4.894, -9.384], [-6.302, 1.337, -9.382], [-1.26, 1.34, -9.383], [-0.005, 6.612, -9.343], [-2.514, 3.05, -9.345], [-2.526, 6.615, -9.348], [-0.001, 3.047, -9.342], [-5.037, 3.049, -9.337], [-5.038, 6.609, -9.335], [-3.777, 0.861, -8.126], [-3.775, 4.42, -8.125], [-1.256, 4.419, -8.126], [1.259, 4.42, -8.128], [-6.297, 0.859, -8.126], [-1.261, 0.861, -8.127], [-2.519, 0.024, -8.114], [-5.037, 0.024, -8.115], [0.001, 3.582, -8.115], [-2.516, 3.584, -8.114], [-5.035, 3.584, -8.11], [-0.003, 0.024, -8.11], [-1.259, 5.353, -6.926], [-3.777, 5.354, -6.924], [1.257, 5.353, -6.926], [-3.776, 1.793, -6.924], [-0.001, 6.22, -6.918], [-1.259, 1.794, -6.925], [-6.294, 1.794, -6.925], [-2.518, 6.22, -6.919], [-2.518, 2.66, -6.917], [-0.0, 2.659, -6.918], [-5.035, 2.659, -6.915], [-5.037, 6.22, -6.916], [-1.259, 0.891, -5.665], [-3.777, 0.889, -5.665], [-1.259, 4.452, -5.665], [-2.517, 3.56, -5.662], [-3.777, 4.45, -5.666], [1.258, 4.451, -5.665], [-5.036, -0.001, -5.662], [-6.294, 0.889, -5.666], [-0.0, 7.122, -5.663], [-0.001, 3.561, -5.663], [-5.036, 7.12, -5.661], [-5.036, 3.56, -5.66], [-2.517, 2.67, -4.404], [-1.258, 1.781, -4.405], [-1.258, 5.341, -4.406], [-3.776, 1.779, -4.406], [-6.296, 1.779, -4.407], [-5.035, 6.232, -4.404], [-2.518, 6.231, -4.404], [0.0, 2.672, -4.406], [-3.778, 5.34, -4.407], [-5.036, 2.67, -4.404], [0.0, 6.232, -4.406], [1.258, 5.341, -4.406], [-2.518, 0.0, -3.147], [-1.259, 4.451, -3.147], [-2.518, 3.561, -3.147], [-3.777, 0.89, -3.147], [-7.553, 0.0, -3.147], [1.259, 4.451, -3.147], [0.0, 3.561, -3.147], [-1.259, 0.89, -3.147], [-5.036, 0.0, -3.147], [-3.777, 4.451, -3.147], [-5.036, 3.561, -3.147], [-6.294, 0.89, -3.147], [-1.259, 1.78, -1.888], [0.0, 6.231, -1.888], [-1.259, 5.341, -1.888], [-2.518, 2.67, -1.888], [-6.294, 1.78, -1.888], [-5.036, 6.231, -1.888], [1.259, 5.341, -1.888], [0.0, 2.67, -1.888], [-3.777, 1.78, -1.888], [-2.518, 6.231, -1.888], [-3.777, 5.341, -1.888], [-5.036, 2.67, -1.888], [0.0, 3.561, -0.629], [-1.259, 0.89, -0.629], [-2.518, 0.0, -0.629], [-1.259, 4.451, -0.629], [-5.036, 3.561, -0.629], [-6.294, 0.89, -0.629], [0.0, 0.0, -0.629], [1.259, 4.451, -0.629], [-2.518, 3.561, -0.629], [-3.777, 0.89, -0.629], [-5.036, 0.0, -0.629], [-3.777, 4.451, -0.629], [1.259, 5.341, 0.629], [0.0, 2.67, 0.629], [-1.259, 1.78, 0.629], [0.0, 6.231, 0.629], [-3.777, 5.341, 0.629], [-5.036, 2.67, 0.629], [-6.294, 1.78, 0.629], [-5.036, 6.231, 0.629], [-1.259, 5.341, 0.629], [-2.518, 2.67, 0.629], [-3.777, 1.78, 0.629], [-2.518, 6.231, 0.629], [-7.553, 0.0, 1.888], [1.259, 4.451, 1.888], [0.0, 3.561, 1.888], [-1.259, 0.89, 1.888], [-5.036, 0.0, 1.888], [-3.777, 4.451, 1.888], [-5.036, 3.561, 1.888], [-6.294, 0.89, 1.888], [-2.518, 0.0, 1.888], [-1.259, 4.451, 1.888], [-2.518, 3.561, 1.888], [-3.777, 0.89, 1.888], [-6.294, 1.78, 3.147], [-5.036, 6.231, 3.147], [1.259, 5.341, 3.147], [0.0, 2.67, 3.147], [-3.777, 1.78, 3.147], [-2.518, 6.231, 3.147], [-3.777, 5.341, 3.147], [-5.036, 2.67, 3.147], [-1.259, 1.78, 3.147], [0.0, 6.231, 3.147], [-1.259, 5.341, 3.147], [-2.518, 2.67, 3.147], [-5.036, 0.001, 4.406], [-3.777, 0.89, 4.405], [-0.001, 3.561, 4.407], [-1.26, 4.451, 4.406], [1.258, 4.451, 4.406], [-2.518, 3.561, 4.406], [-3.776, 4.452, 4.406], [-2.518, 0.001, 4.406], [-5.035, 3.562, 4.405], [-7.553, 0.0, 4.406], [-6.294, 0.89, 4.406], [-1.258, 0.89, 4.405], [1.26, 5.341, 5.664], [0.001, 6.231, 5.664], [-1.259, 5.341, 5.664], [-2.517, 6.232, 5.666], [-6.294, 1.782, 5.663], [-3.776, 1.78, 5.663], [-0.0, 2.671, 5.666], [-5.035, 2.671, 5.664], [-5.035, 6.232, 5.665], [-1.258, 1.78, 5.664], [-2.517, 2.67, 5.665], [-3.776, 5.342, 5.664], [-3.775, 0.89, 6.92], [-1.259, 4.452, 6.921], [0.001, 7.12, 6.924], [0.0, 3.562, 6.924], [-5.035, 0.002, 6.924], [-6.294, 0.892, 6.92], [-1.259, 0.89, 6.921], [-5.035, 7.122, 6.924], [-3.776, 4.452, 6.921], [1.26, 4.451, 6.921], [-2.517, 3.561, 6.924], [-5.035, 3.561, 6.924], [-3.776, 1.79, 8.174], [-1.258, 5.352, 8.176], [-6.294, 1.792, 8.176], [-3.777, 5.353, 8.177], [-2.518, 2.657, 8.183], [-2.518, 6.218, 8.183], [0.0, 2.657, 8.183], [-1.258, 1.791, 8.176], [1.259, 5.351, 8.177], [0.0, 6.217, 8.184], [-5.034, 2.658, 8.184], [-5.036, 6.218, 8.184], [-3.775, 0.867, 9.369], [-1.257, 4.425, 9.371], [-3.777, 4.427, 9.372], [-1.259, 0.866, 9.374], [-6.294, 0.868, 9.374], [-5.035, 0.033, 9.384], [1.259, 4.427, 9.373], [-2.517, 3.591, 9.385], [-2.517, 0.03, 9.387], [0.001, 3.588, 9.387], [0.0, 0.032, 9.386], [-5.035, 3.591, 9.387], [-3.774, 1.408, 10.593], [-1.258, 4.961, 10.597], [-3.777, 4.961, 10.6], [-6.298, 1.407, 10.6], [1.258, 4.965, 10.602], [-1.262, 1.398, 10.602], [0.002, 6.677, 10.643], [-2.513, 6.68, 10.641], [0.004, 3.106, 10.642], [-2.518, 3.117, 10.642], [-5.036, 6.677, 10.642], [-5.034, 3.119, 10.649], [-3.702, 1.184, 14.017], [-2.555, 4.795, 13.998], [-4.959, 3.512, 14.4], [0.201, 2.162, 14.72], [1.39, 5.858, 14.903], [-2.247, 2.72, 15.899], [-1.196, 6.245, 15.869], [-5.126, 1.619, 16.446], [-3.9, 5.064, 16.457], [0.91, 3.879, 16.827], [-0.196, 0.488, 16.889], [-2.799, 0.872, 17.913], [-1.553, 4.432, 17.951], [-2.829, 6.764, 18.646], [-4.026, 3.202, 18.714], [-6.584, 2.051, 18.896], [-5.368, 5.578, 18.855], [-1.672, 6.43, 21.178], [-2.907, 2.871, 21.223], [-5.449, 1.715, 21.381], [-4.211, 5.252, 21.346], [-0.416, 0.463, 22.115], [0.841, 4.039, 22.119]]}}, {"contact_face": "(110)", "contact_strains_percent": [4.2, -4.7], "area_angstrom2": 53.8, "formula": "C180F24Te16Ti19", "electron_barrier_eV": 0.57, "hole_barrier_eV": 4.73, "interface_energy_J_per_m2": -4.34, "rough_electron_barriers_at_the_semiconductors_upper_and_lower_faces_from_the_field_in_its_middle_eV": [0.65, 0.49], "k_mesh": [4, 4, 1], "largest_force_eV_per_angstrom": 0.304, "relaxation_settled": true, "thickest_mixed_layer_angstrom": 0.0, "contact_atoms": 35, "contact_atoms_over_3.6_angstrom_from_the_semiconductors": 35, "structure_from_the_learned_potential": {"lattice_angstrom": [[2.518, 7.121, 0.0], [-7.553, 0.0, 0.0], [3.721, 2.329, 37.562]], "species": ["Ti", "Ti", "Ti", "Ti", "Ti", "Ti", "Te", "Te", "Ti", "Ti", "Te", "Te", "F", "F", "F", "F", "F", "F", "F", "F", "F", "F", "F", "F", "C", "C", "C", "C", "C", "C", "C", "C", "C", "C", "C", "C", "C", "C", "C", "C", "C", "C", "C", "C", "C", "C", "C", "C", "C", "C", "C", "C", "C", "C", "C", "C", "C", "C", "C", "C", "C", "C", "C", "C", "C", "C", "C", "C", "C", "C", "C", "C", "C", "C", "C", "C", "C", "C", "C", "C", "C", "C", "C", "C", "C", "C", "C", "C", "C", "C", "C", "C", "C", "C", "C", "C", "C", "C", "C", "C", "C", "C", "C", "C", "C", "C", "C", "C", "C", "C", "C", "C", "C", "C", "C", "C", "C", "C", "C", "C", "C", "C", "C", "C", "C", "C", "C", "C", "C", "C", "C", "C", "C", "C", "C", "C", "C", "C", "C", "C", "C", "C", "C", "C", "C", "C", "C", "C", "C", "C", "C", "C", "C", "C", "C", "C", "C", "C", "C", "C", "C", "C", "C", "C", "C", "C", "C", "C", "C", "C", "C", "C", "C", "C", "C", "C", "C", "C", "C", "C", "C", "C", "C", "C", "C", "C", "C", "C", "C", "C", "C", "C", "C", "C", "C", "C", "C", "C", "C", "C", "C", "C", "C", "C", "F", "F", "F", "F", "F", "F", "F", "F", "F", "F", "F", "F", "Te", "Te", "Ti", "Te", "Te", "Ti", "Ti", "Ti", "Ti", "Ti", "Ti", "Te", "Te", "Ti", "Ti", "Te", "Te", "Te", "Te", "Ti", "Ti", "Te", "Te"], "cartesian_positions_angstrom": [[-0.454, 5.048, -14.923], [-4.257, 5.052, -14.927], [-2.437, 2.899, -14.545], [-6.21, 2.906, -14.541], [-0.639, 0.698, -14.032], [-4.416, 0.697, -14.033], [1.423, 5.315, -12.856], [-2.357, 5.303, -12.868], [-0.529, 3.324, -12.457], [-4.341, 3.312, -12.46], [-6.278, 1.354, -12.105], [-2.5, 1.368, -12.098], [-5.03, 3.15, -9.436], [-0.009, 3.144, -9.44], [-2.519, 3.134, -9.41], [0.002, 6.694, -9.4], [-2.537, 6.721, -9.411], [-5.014, 6.717, -9.404], [-1.256, 4.989, -9.337], [1.256, 4.985, -9.339], [-3.767, 5.011, -9.335], [-1.247, 1.432, -9.317], [-3.788, 1.433, -9.315], [-6.299, 1.457, -9.276], [-5.034, 3.599, -8.143], [-0.001, 3.591, -8.145], [-2.521, 3.601, -8.125], [-2.516, 0.037, -8.119], [1.257, 4.418, -8.115], [-5.037, 0.033, -8.12], [-3.78, 4.433, -8.111], [-1.256, 4.422, -8.107], [-0.005, 0.034, -8.116], [-3.778, 0.865, -8.094], [-1.258, 0.872, -8.094], [-6.297, 0.861, -8.072], [-0.0, 2.654, -6.928], [-5.037, 2.657, -6.934], [0.002, 6.214, -6.924], [-2.516, 2.66, -6.922], [-2.519, 6.211, -6.925], [-5.044, 6.212, -6.926], [-1.255, 5.353, -6.913], [1.257, 5.346, -6.917], [-3.781, 5.358, -6.911], [-1.261, 1.798, -6.911], [-3.777, 1.795, -6.912], [-6.295, 1.792, -6.9], [0.0, 3.561, -5.666], [-2.519, -0.003, -5.663], [-5.036, 3.564, -5.67], [-2.52, 3.565, -5.662], [-1.257, 4.454, -5.661], [-5.042, 7.118, -5.661], [-5.036, -0.005, -5.663], [-3.779, 4.455, -5.66], [1.257, 4.453, -5.662], [-1.262, 0.896, -5.657], [-3.776, 0.892, -5.657], [-6.298, 0.89, -5.65], [-5.037, 6.229, -4.406], [-1.257, 5.335, -4.402], [-0.003, 2.671, -4.406], [-3.779, 5.339, -4.403], [-5.039, 2.672, -4.407], [-2.52, 2.674, -4.401], [0.001, 6.228, -4.408], [1.259, 5.338, -4.401], [-2.516, 6.225, -4.406], [-1.26, 1.782, -4.401], [-3.776, 1.783, -4.405], [-6.296, 1.781, -4.4], [-2.518, 0.0, -3.147], [-1.259, 4.451, -3.147], [-2.518, 3.561, -3.147], [-3.777, 0.89, -3.147], [-7.553, 0.0, -3.147], [1.259, 4.451, -3.147], [0.0, 3.561, -3.147], [-1.259, 0.89, -3.147], [-5.036, 0.0, -3.147], [-3.777, 4.451, -3.147], [-5.036, 3.561, -3.147], [-6.294, 0.89, -3.147], [-1.259, 1.78, -1.888], [0.0, 6.231, -1.888], [-1.259, 5.341, -1.888], [-2.518, 2.67, -1.888], [-6.294, 1.78, -1.888], [-5.036, 6.231, -1.888], [1.259, 5.341, -1.888], [0.0, 2.67, -1.888], [-3.777, 1.78, -1.888], [-2.518, 6.231, -1.888], [-3.777, 5.341, -1.888], [-5.036, 2.67, -1.888], [0.0, 3.561, -0.629], [-1.259, 0.89, -0.629], [-2.518, 0.0, -0.629], [-1.259, 4.451, -0.629], [-5.036, 3.561, -0.629], [-6.294, 0.89, -0.629], [0.0, 0.0, -0.629], [1.259, 4.451, -0.629], [-2.518, 3.561, -0.629], [-3.777, 0.89, -0.629], [-5.036, 0.0, -0.629], [-3.777, 4.451, -0.629], [1.259, 5.341, 0.629], [0.0, 2.67, 0.629], [-1.259, 1.78, 0.629], [0.0, 6.231, 0.629], [-3.777, 5.341, 0.629], [-5.036, 2.67, 0.629], [-6.294, 1.78, 0.629], [-5.036, 6.231, 0.629], [-1.259, 5.341, 0.629], [-2.518, 2.67, 0.629], [-3.777, 1.78, 0.629], [-2.518, 6.231, 0.629], [-7.553, 0.0, 1.888], [1.259, 4.451, 1.888], [0.0, 3.561, 1.888], [-1.259, 0.89, 1.888], [-5.036, 0.0, 1.888], [-3.777, 4.451, 1.888], [-5.036, 3.561, 1.888], [-6.294, 0.89, 1.888], [-2.518, 0.0, 1.888], [-1.259, 4.451, 1.888], [-2.518, 3.561, 1.888], [-3.777, 0.89, 1.888], [-6.294, 1.78, 3.147], [-5.036, 6.231, 3.147], [1.259, 5.341, 3.147], [0.0, 2.67, 3.147], [-3.777, 1.78, 3.147], [-2.518, 6.231, 3.147], [-3.777, 5.341, 3.147], [-5.036, 2.67, 3.147], [-1.259, 1.78, 3.147], [0.0, 6.231, 3.147], [-1.259, 5.341, 3.147], [-2.518, 2.67, 3.147], [-2.518, -0.002, 4.398], [-3.777, 4.446, 4.404], [-2.514, 3.56, 4.401], [0.004, 3.562, 4.4], [-1.259, 0.888, 4.403], [1.26, 4.452, 4.402], [0.005, 0.003, 4.4], [-1.254, 4.45, 4.4], [-3.774, 0.889, 4.4], [-5.034, 0.003, 4.401], [-6.291, 0.893, 4.4], [-5.039, 3.56, 4.4], [-2.514, 2.672, 5.659], [1.263, 5.343, 5.657], [-1.255, 1.78, 5.659], [-3.775, 1.781, 5.659], [0.004, 6.235, 5.655], [-1.258, 5.344, 5.658], [-6.293, 1.779, 5.659], [-3.775, 5.341, 5.662], [0.003, 2.673, 5.656], [-5.035, 2.672, 5.656], [-5.032, 6.234, 5.655], [-2.517, 6.236, 5.656], [-2.514, 0.001, 6.905], [0.004, 0.001, 6.907], [-5.037, 0.0, 6.916], [-1.254, 0.892, 6.914], [-6.291, 0.889, 6.912], [-3.776, 0.886, 6.913], [-3.77, 4.448, 6.919], [-2.515, 3.559, 6.914], [0.003, 3.563, 6.913], [-5.031, 3.565, 6.91], [-1.258, 4.451, 6.916], [1.262, 4.453, 6.915], [-5.032, 6.217, 8.159], [0.002, 6.221, 8.156], [-2.514, 6.215, 8.169], [-5.034, 2.66, 8.168], [-3.774, 1.796, 8.178], [-6.287, 1.794, 8.178], [-2.514, 2.659, 8.168], [-3.771, 5.353, 8.183], [0.008, 2.661, 8.168], [-1.254, 1.801, 8.177], [-1.259, 5.354, 8.18], [1.261, 5.357, 8.183], [-2.508, 0.027, 9.337], [0.012, 0.028, 9.341], [-5.03, 0.02, 9.36], [-1.248, 0.862, 9.372], [-6.281, 0.859, 9.38], [-3.77, 0.853, 9.376], [-2.514, 3.571, 9.37], [0.006, 3.589, 9.373], [-3.769, 4.41, 9.39], [-1.258, 4.417, 9.391], [-5.031, 3.581, 9.371], [1.266, 4.42, 9.399], [-5.047, 6.573, 10.564], [0.014, 6.574, 10.554], [-2.514, 6.583, 10.59], [-2.509, 3.022, 10.602], [-0.005, 3.038, 10.608], [-5.027, 3.008, 10.597], [-6.292, 1.32, 10.651], [-1.252, 1.316, 10.655], [-3.772, 1.308, 10.657], [-3.763, 4.867, 10.671], [-1.272, 4.882, 10.672], [1.266, 4.869, 10.694], [-3.067, -0.467, 13.458], [-4.249, 6.547, 13.46], [1.275, 4.735, 13.672], [-0.783, 2.85, 14.15], [-4.487, 2.763, 14.234], [-1.106, 0.299, 15.28], [-4.937, 0.217, 15.321], [-0.526, 5.136, 15.839], [-4.48, 5.129, 15.851], [1.12, 2.942, 16.21], [-2.572, 2.994, 16.262], [-3.005, 0.451, 17.339], [-6.825, 0.436, 17.362], [-2.495, 5.597, 17.986], [1.279, 5.615, 18.122], [-4.469, 3.578, 18.246], [-0.662, 3.594, 18.257], [-4.964, -0.363, 20.579], [-1.179, -0.315, 20.621], [-4.423, 4.751, 20.78], [-0.583, 4.765, 20.782], [1.182, 2.791, 21.494], [-2.599, 2.807, 21.484]]}, "structure_relaxed_in_r2scan": {"lattice_angstrom": [[2.518, 7.121, 0.0], [-7.553, 0.0, 0.0], [3.729, 2.36, 39.049]], "species": ["Ti", "Ti", "Ti", "Ti", "Ti", "Ti", "Te", "Te", "Ti", "Ti", "Te", "Te", "F", "F", "F", "F", "F", "F", "F", "F", "F", "F", "F", "F", "C", "C", "C", "C", "C", "C", "C", "C", "C", "C", "C", "C", "C", "C", "C", "C", "C", "C", "C", "C", "C", "C", "C", "C", "C", "C", "C", "C", "C", "C", "C", "C", "C", "C", "C", "C", "C", "C", "C", "C", "C", "C", "C", "C", "C", "C", "C", "C", "C", "C", "C", "C", "C", "C", "C", "C", "C", "C", "C", "C", "C", "C", "C", "C", "C", "C", "C", "C", "C", "C", "C", "C", "C", "C", "C", "C", "C", "C", "C", "C", "C", "C", "C", "C", "C", "C", "C", "C", "C", "C", "C", "C", "C", "C", "C", "C", "C", "C", "C", "C", "C", "C", "C", "C", "C", "C", "C", "C", "C", "C", "C", "C", "C", "C", "C", "C", "C", "C", "C", "C", "C", "C", "C", "C", "C", "C", "C", "C", "C", "C", "C", "C", "C", "C", "C", "C", "C", "C", "C", "C", "C", "C", "C", "C", "C", "C", "C", "C", "C", "C", "C", "C", "C", "C", "C", "C", "C", "C", "C", "C", "C", "C", "C", "C", "C", "C", "C", "C", "C", "C", "C", "C", "C", "C", "C", "C", "C", "C", "C", "C", "F", "F", "F", "F", "F", "F", "F", "F", "F", "F", "F", "F", "Te", "Te", "Ti", "Te", "Te", "Ti", "Ti", "Ti", "Ti", "Ti", "Ti", "Te", "Te", "Ti", "Ti", "Te", "Te", "Te", "Te", "Ti", "Ti", "Te", "Te"], "cartesian_positions_angstrom": [[-0.443, 5.043, -15.771], [-4.262, 5.043, -15.776], [-2.435, 2.883, -15.359], [-6.216, 2.889, -15.357], [-0.659, 0.69, -14.825], [-4.433, 0.692, -14.822], [1.417, 5.318, -13.71], [-2.361, 5.308, -13.725], [-0.532, 3.37, -13.376], [-4.333, 3.36, -13.387], [-6.284, 1.401, -12.858], [-2.502, 1.415, -12.862], [-5.036, 3.126, -9.394], [0.001, 3.116, -9.392], [-2.515, 3.126, -9.392], [0.002, 6.681, -9.389], [-2.517, 6.69, -9.39], [-5.037, 6.684, -9.39], [-1.256, 4.966, -9.34], [1.259, 4.973, -9.339], [-3.779, 4.967, -9.34], [-1.257, 1.414, -9.337], [-3.777, 1.407, -9.337], [-6.298, 1.416, -9.333], [-5.036, 3.593, -8.131], [0.0, 3.591, -8.131], [-2.517, 3.592, -8.13], [-2.517, 0.032, -8.13], [1.259, 4.429, -8.115], [-5.036, 0.034, -8.128], [-3.776, 4.428, -8.113], [-1.258, 4.427, -8.114], [-0.0, 0.032, -8.13], [-3.776, 0.867, -8.113], [-1.259, 0.869, -8.114], [-6.295, 0.868, -8.112], [-0.0, 2.657, -6.928], [-5.036, 2.657, -6.928], [0.0, 6.218, -6.927], [-2.518, 2.657, -6.926], [-2.518, 6.217, -6.927], [-5.036, 6.217, -6.928], [-1.258, 5.352, -6.918], [1.259, 5.352, -6.919], [-3.777, 5.352, -6.918], [-1.259, 1.792, -6.918], [-3.777, 1.792, -6.917], [-6.295, 1.792, -6.916], [0.0, 3.562, -5.667], [-2.518, 0.002, -5.666], [-5.036, 3.562, -5.667], [-2.518, 3.562, -5.666], [-1.259, 4.451, -5.663], [-5.036, 7.123, -5.667], [-5.036, 0.001, -5.667], [-3.777, 4.451, -5.662], [1.259, 4.452, -5.662], [-1.259, 0.891, -5.663], [-3.777, 0.89, -5.663], [-6.295, 0.89, -5.662], [-5.036, 6.232, -4.407], [-1.259, 5.34, -4.406], [-0.0, 2.67, -4.407], [-3.777, 5.341, -4.405], [-5.036, 2.671, -4.407], [-2.518, 2.67, -4.407], [-0.0, 6.231, -4.407], [1.259, 5.341, -4.405], [-2.518, 6.231, -4.407], [-1.259, 1.78, -4.405], [-3.777, 1.779, -4.405], [-6.294, 1.78, -4.405], [-2.518, 0.0, -3.147], [-1.259, 4.451, -3.147], [-2.518, 3.561, -3.147], [-3.777, 0.89, -3.147], [-7.553, 0.0, -3.147], [1.259, 4.451, -3.147], [0.0, 3.561, -3.147], [-1.259, 0.89, -3.147], [-5.036, 0.0, -3.147], [-3.777, 4.451, -3.147], [-5.036, 3.561, -3.147], [-6.294, 0.89, -3.147], [-1.259, 1.78, -1.888], [0.0, 6.231, -1.888], [-1.259, 5.341, -1.888], [-2.518, 2.67, -1.888], [-6.294, 1.78, -1.888], [-5.036, 6.231, -1.888], [1.259, 5.341, -1.888], [0.0, 2.67, -1.888], [-3.777, 1.78, -1.888], [-2.518, 6.231, -1.888], [-3.777, 5.341, -1.888], [-5.036, 2.67, -1.888], [0.0, 3.561, -0.629], [-1.259, 0.89, -0.629], [-2.518, 0.0, -0.629], [-1.259, 4.451, -0.629], [-5.036, 3.561, -0.629], [-6.294, 0.89, -0.629], [0.0, 0.0, -0.629], [1.259, 4.451, -0.629], [-2.518, 3.561, -0.629], [-3.777, 0.89, -0.629], [-5.036, 0.0, -0.629], [-3.777, 4.451, -0.629], [1.259, 5.341, 0.629], [0.0, 2.67, 0.629], [-1.259, 1.78, 0.629], [0.0, 6.231, 0.629], [-3.777, 5.341, 0.629], [-5.036, 2.67, 0.629], [-6.294, 1.78, 0.629], [-5.036, 6.231, 0.629], [-1.259, 5.341, 0.629], [-2.518, 2.67, 0.629], [-3.777, 1.78, 0.629], [-2.518, 6.231, 0.629], [-7.553, 0.0, 1.888], [1.259, 4.451, 1.888], [0.0, 3.561, 1.888], [-1.259, 0.89, 1.888], [-5.036, 0.0, 1.888], [-3.777, 4.451, 1.888], [-5.036, 3.561, 1.888], [-6.294, 0.89, 1.888], [-2.518, 0.0, 1.888], [-1.259, 4.451, 1.888], [-2.518, 3.561, 1.888], [-3.777, 0.89, 1.888], [-6.294, 1.78, 3.147], [-5.036, 6.231, 3.147], [1.259, 5.341, 3.147], [0.0, 2.67, 3.147], [-3.777, 1.78, 3.147], [-2.518, 6.231, 3.147], [-3.777, 5.341, 3.147], [-5.036, 2.67, 3.147], [-1.259, 1.78, 3.147], [0.0, 6.231, 3.147], [-1.259, 5.341, 3.147], [-2.518, 2.67, 3.147], [-2.518, -0.0, 4.405], [-3.776, 4.45, 4.406], [-2.517, 3.561, 4.405], [0.0, 3.561, 4.405], [-1.259, 0.89, 4.406], [1.259, 4.451, 4.406], [0.0, -0.0, 4.405], [-1.259, 4.451, 4.407], [-3.776, 0.89, 4.406], [-5.035, -0.0, 4.405], [-6.294, 0.89, 4.406], [-5.036, 3.561, 4.406], [-2.518, 2.671, 5.664], [1.259, 5.342, 5.666], [-1.259, 1.78, 5.665], [-3.776, 1.781, 5.666], [0.0, 6.232, 5.664], [-1.259, 5.342, 5.666], [-6.294, 1.78, 5.666], [-3.777, 5.341, 5.666], [0.0, 2.671, 5.663], [-5.036, 2.671, 5.664], [-5.035, 6.232, 5.664], [-2.518, 6.232, 5.664], [-2.518, 0.0, 6.921], [-0.0, 0.0, 6.921], [-5.036, -0.0, 6.922], [-1.259, 0.89, 6.925], [-6.294, 0.889, 6.925], [-3.777, 0.889, 6.925], [-3.777, 4.45, 6.925], [-2.518, 3.561, 6.921], [-0.0, 3.561, 6.921], [-5.036, 3.561, 6.921], [-1.259, 4.45, 6.925], [1.259, 4.45, 6.925], [-5.035, 6.219, 8.175], [0.0, 6.219, 8.174], [-2.518, 6.22, 8.177], [-5.035, 2.658, 8.176], [-3.776, 1.794, 8.186], [-6.294, 1.794, 8.186], [-2.517, 2.66, 8.176], [-3.777, 5.354, 8.187], [0.0, 2.659, 8.176], [-1.259, 1.794, 8.186], [-1.259, 5.355, 8.185], [1.259, 5.354, 8.186], [-2.518, 0.022, 9.37], [0.002, 0.022, 9.371], [-5.036, 0.022, 9.375], [-1.258, 0.856, 9.387], [-6.294, 0.859, 9.389], [-3.777, 0.857, 9.388], [-2.518, 3.584, 9.373], [0.001, 3.584, 9.373], [-3.777, 4.419, 9.39], [-1.259, 4.42, 9.389], [-5.035, 3.581, 9.374], [1.26, 4.418, 9.39], [-5.036, 6.6, 10.593], [0.002, 6.601, 10.592], [-2.517, 6.602, 10.599], [-2.52, 3.048, 10.599], [0.005, 3.045, 10.599], [-5.034, 3.037, 10.598], [-6.292, 1.331, 10.648], [-1.258, 1.317, 10.648], [-3.78, 1.324, 10.648], [-3.776, 4.888, 10.65], [-1.26, 4.89, 10.648], [1.258, 4.886, 10.653], [-3.042, -0.531, 14.084], [-4.272, 6.468, 14.066], [1.264, 4.648, 14.443], [-0.795, 2.825, 14.811], [-4.484, 2.718, 14.951], [-1.102, 0.314, 15.967], [-4.971, 0.151, 15.954], [-0.555, 5.113, 16.51], [-4.488, 5.113, 16.525], [1.085, 2.923, 16.916], [-2.548, 3.014, 16.947], [-3.025, 0.438, 17.985], [-6.808, 0.416, 18.02], [-2.5, 5.57, 18.699], [1.274, 5.62, 18.786], [-4.474, 3.573, 18.93], [-0.66, 3.588, 18.952], [-4.96, -0.361, 21.237], [-1.174, -0.338, 21.282], [-4.405, 4.76, 21.422], [-0.59, 4.772, 21.436], [1.174, 2.812, 22.184], [-2.607, 2.821, 22.186]]}}, {"contact_face": "(101)", "contact_strains_percent": [2.9, -5.6], "area_angstrom2": 53.8, "formula": "C156F24Te16Ti18", "electron_barrier_eV": 0.44, "hole_barrier_eV": 4.86, "interface_energy_J_per_m2": -4.08, "k_mesh": [4, 4, 1], "largest_force_eV_per_angstrom": 0.311, "relaxation_settled": true, "thickest_mixed_layer_angstrom": 0.0, "contact_atoms": 34, "contact_atoms_over_3.6_angstrom_from_the_semiconductors": 34, "structure_from_the_learned_potential": {"lattice_angstrom": [[0.0, 7.121, 0.0], [-7.553, 0.0, 0.0], [-0.827, -0.094, 34.82]], "species": ["Ti", "Ti", "Te", "Ti", "Te", "Te", "Te", "Ti", "F", "F", "F", "F", "F", "F", "F", "F", "F", "F", "F", "F", "C", "C", "C", "C", "C", "C", "C", "C", "C", "C", "C", "C", "C", "C", "C", "C", "C", "C", "C", "C", "C", "C", "C", "C", "C", "C", "C", "C", "C", "C", "C", "C", "C", "C", "C", "C", "C", "C", "C", "C", "C", "C", "C", "C", "C", "C", "C", "C", "C", "C", "C", "C", "C", "C", "C", "C", "C", "C", "C", "C", "C", "C", "C", "C", "C", "C", "C", "C", "C", "C", "C", "C", "C", "C", "C", "C", "C", "C", "C", "C", "C", "C", "C", "C", "C", "C", "C", "C", "C", "C", "C", "C", "C", "C", "C", "C", "C", "C", "C", "C", "C", "C", "C", "C", "C", "C", "C", "C", "C", "C", "C", "C", "C", "C", "C", "C", "C", "C", "C", "C", "C", "C", "C", "C", "C", "C", "C", "C", "C", "C", "C", "C", "C", "C", "C", "C", "C", "C", "C", "C", "C", "C", "C", "C", "C", "C", "C", "C", "C", "C", "C", "C", "C", "C", "C", "C", "F", "F", "F", "F", "F", "F", "F", "F", "F", "F", "F", "F", "Ti", "Te", "Te", "Te", "Ti", "Te", "Ti", "Ti", "Ti", "Ti", "Te", "Te", "Ti", "Te", "Te", "Ti", "Ti", "Ti", "Ti", "Te", "Te", "Ti", "Te", "Te", "Ti", "Ti"], "cartesian_positions_angstrom": [[-1.648, 4.55, -12.889], [-6.348, 6.242, -12.649], [-2.947, 2.23, -12.109], [-1.495, 7.028, -11.566], [-3.896, 5.726, -11.508], [-6.672, 1.36, -11.17], [-0.117, 4.885, -10.666], [-1.183, 2.478, -9.998], [-2.52, 3.07, -8.253], [-7.539, 3.08, -8.198], [-5.053, 3.085, -8.184], [-5.039, 6.633, -8.164], [-1.251, 1.254, -8.15], [-2.502, 6.66, -8.143], [-0.027, 6.648, -8.129], [-3.772, 1.236, -8.112], [-6.294, 1.224, -8.066], [-3.764, 4.786, -8.068], [-6.309, 4.783, -8.058], [-1.267, 4.773, -8.009], [-2.524, 2.64, -6.905], [-5.036, 2.64, -6.894], [-5.042, 6.187, -6.881], [-7.553, 2.626, -6.871], [-1.264, 1.811, -6.87], [-3.779, 1.802, -6.886], [-2.524, 6.194, -6.858], [-6.291, 1.804, -6.849], [-7.558, 6.19, -6.843], [-3.782, 5.364, -6.845], [-6.3, 5.364, -6.839], [-1.266, 5.368, -6.802], [-2.524, 3.579, -5.682], [-5.035, 3.573, -5.68], [-2.53, 0.018, -5.674], [-1.269, 0.871, -5.668], [-7.553, 3.576, -5.669], [-7.555, 0.019, -5.665], [-5.039, 0.011, -5.681], [-3.784, 0.88, -5.677], [-3.779, 4.441, -5.659], [-6.294, 0.876, -5.658], [-6.294, 4.435, -5.659], [-1.262, 4.433, -5.638], [-5.033, 2.671, -4.413], [-2.521, 2.662, -4.415], [-7.555, 2.659, -4.406], [-3.78, 1.774, -4.409], [-6.29, 1.779, -4.4], [-5.036, 6.233, -4.406], [-6.293, 5.341, -4.404], [-1.263, 1.778, -4.409], [-0.004, 6.231, -4.402], [-2.524, 6.23, -4.407], [-3.782, 5.34, -4.403], [-1.264, 5.34, -4.391], [0.0, 0.0, -3.147], [-1.259, 4.451, -3.147], [0.0, 3.561, -3.147], [-1.259, 0.89, -3.147], [-5.036, 0.0, -3.147], [-6.294, 4.451, -3.147], [-5.036, 3.561, -3.147], [-6.294, 0.89, -3.147], [-2.518, 0.0, -3.147], [-3.777, 4.451, -3.147], [-2.518, 3.561, -3.147], [-3.777, 0.89, -3.147], [-6.294, 1.78, -1.888], [0.0, 6.231, -1.888], [-6.294, 5.341, -1.888], [0.0, 2.67, -1.888], [-3.777, 1.78, -1.888], [-5.036, 6.231, -1.888], [-3.777, 5.341, -1.888], [-5.036, 2.67, -1.888], [-1.259, 1.78, -1.888], [-2.518, 6.231, -1.888], [-1.259, 5.341, -1.888], [-2.518, 2.67, -1.888], [-5.036, 3.561, -0.629], [-6.294, 0.89, -0.629], [-5.036, 0.0, -0.629], [-6.294, 4.451, -0.629], [-2.518, 3.561, -0.629], [-3.777, 0.89, -0.629], [-2.518, 0.0, -0.629], [-3.777, 4.451, -0.629], [0.0, 3.561, -0.629], [-1.259, 0.89, -0.629], [0.0, 0.0, -0.629], [-1.259, 4.451, -0.629], [-3.777, 5.341, 0.629], [-5.036, 2.67, 0.629], [-3.777, 1.78, 0.629], [-5.036, 6.231, 0.629], [-1.259, 5.341, 0.629], [-2.518, 2.67, 0.629], [-1.259, 1.78, 0.629], [-2.518, 6.231, 0.629], [-6.294, 5.341, 0.629], [-7.553, 2.67, 0.629], [-6.294, 1.78, 0.629], [-7.553, 6.231, 0.629], [-2.518, 0.0, 1.888], [-3.777, 4.451, 1.888], [-2.518, 3.561, 1.888], [-3.777, 0.89, 1.888], [0.0, 0.0, 1.888], [-1.259, 4.451, 1.888], [0.0, 3.561, 1.888], [-1.259, 0.89, 1.888], [-5.036, 0.0, 1.888], [-6.294, 4.451, 1.888], [-5.036, 3.561, 1.888], [-6.294, 0.89, 1.888], [-1.259, 1.78, 3.147], [-2.518, 6.231, 3.147], [-1.259, 5.341, 3.147], [-2.518, 2.67, 3.147], [-6.294, 1.78, 3.147], [-7.553, 6.231, 3.147], [-6.294, 5.341, 3.147], [-7.553, 2.67, 3.147], [-3.777, 1.78, 3.147], [-5.036, 6.231, 3.147], [-3.777, 5.341, 3.147], [-5.036, 2.67, 3.147], [-7.545, 3.558, 4.411], [-1.249, 4.449, 4.409], [-3.771, 4.448, 4.407], [-5.035, 0.002, 4.403], [-2.51, 3.562, 4.406], [-0.0, 0.003, 4.398], [-5.029, 3.561, 4.406], [-1.258, 0.891, 4.41], [-3.776, 0.886, 4.408], [-6.293, 0.888, 4.404], [-6.288, 4.448, 4.405], [-2.514, 7.121, 4.403], [0.003, 6.235, 5.65], [-5.038, 2.666, 5.664], [-6.294, 5.34, 5.664], [-1.253, 5.343, 5.663], [-2.514, 6.227, 5.656], [-3.776, 1.786, 5.666], [-7.552, 2.665, 5.673], [-2.514, 2.666, 5.661], [-5.035, 6.229, 5.652], [-3.775, 5.344, 5.665], [-6.296, 1.78, 5.673], [-1.257, 1.782, 5.67], [-7.547, 0.014, 6.903], [-5.03, 0.011, 6.914], [-2.516, 0.015, 6.907], [-2.509, 3.571, 6.914], [-5.036, 3.567, 6.925], [-7.548, 3.573, 6.937], [-1.253, 0.871, 6.933], [-6.288, 4.43, 6.93], [-1.253, 4.435, 6.926], [-3.775, 0.882, 6.933], [-3.775, 4.428, 6.93], [-6.29, 0.874, 6.945], [-7.546, 6.207, 8.063], [-2.516, 6.205, 8.084], [-5.032, 6.204, 8.097], [-6.293, 5.376, 8.116], [-2.516, 2.649, 8.111], [-1.253, 5.385, 8.101], [-7.554, 2.641, 8.14], [-3.773, 5.372, 8.133], [-5.029, 2.657, 8.135], [-1.259, 1.818, 8.136], [-3.774, 1.818, 8.149], [-6.287, 1.82, 8.167], [-7.531, 6.807, 9.272], [-2.515, 6.77, 9.312], [-5.041, 6.788, 9.315], [-2.512, 3.231, 9.326], [-5.017, 3.223, 9.366], [-6.312, 4.925, 9.41], [-1.24, 4.928, 9.387], [-0.01, 3.203, 9.423], [-3.77, 4.935, 9.428], [-3.759, 1.364, 9.439], [-1.268, 1.378, 9.471], [-6.284, 1.375, 9.522], [-0.077, 1.974, 11.261], [-1.137, 6.687, 11.927], [-2.144, 3.093, 12.43], [-4.918, 5.845, 12.768], [-7.318, 4.541, 12.816], [-5.868, 2.224, 13.378], [-2.466, 5.332, 13.91], [-7.163, 7.019, 14.149], [-0.656, 2.801, 14.882], [-5.532, 4.494, 15.103], [-2.08, 0.477, 15.324], [-3.05, 3.728, 16.051], [-0.613, 5.309, 16.248], [-5.702, 6.873, 16.474], [-6.675, 3.054, 17.196], [-3.213, 6.118, 17.395], [-0.535, 0.686, 17.645], [-1.555, 3.674, 18.441], [-6.428, 5.367, 18.689], [-2.968, 1.309, 18.89], [-3.942, 4.61, 19.609], [-1.475, 6.172, 19.836], [-6.593, 0.634, 20.03], [-0.006, 3.886, 20.757], [-4.112, 6.989, 20.977], [-1.432, 1.56, 21.204]]}, "structure_relaxed_in_r2scan": {"lattice_angstrom": [[0.0, 7.121, 0.0], [-7.553, 0.0, 0.0], [-0.892, -0.011, 36.486]], "species": ["Ti", "Ti", "Te", "Ti", "Te", "Te", "Te", "Ti", "F", "F", "F", "F", "F", "F", "F", "F", "F", "F", "F", "F", "C", "C", "C", "C", "C", "C", "C", "C", "C", "C", "C", "C", "C", "C", "C", "C", "C", "C", "C", "C", "C", "C", "C", "C", "C", "C", "C", "C", "C", "C", "C", "C", "C", "C", "C", "C", "C", "C", "C", "C", "C", "C", "C", "C", "C", "C", "C", "C", "C", "C", "C", "C", "C", "C", "C", "C", "C", "C", "C", "C", "C", "C", "C", "C", "C", "C", "C", "C", "C", "C", "C", "C", "C", "C", "C", "C", "C", "C", "C", "C", "C", "C", "C", "C", "C", "C", "C", "C", "C", "C", "C", "C", "C", "C", "C", "C", "C", "C", "C", "C", "C", "C", "C", "C", "C", "C", "C", "C", "C", "C", "C", "C", "C", "C", "C", "C", "C", "C", "C", "C", "C", "C", "C", "C", "C", "C", "C", "C", "C", "C", "C", "C", "C", "C", "C", "C", "C", "C", "C", "C", "C", "C", "C", "C", "C", "C", "C", "C", "C", "C", "C", "C", "C", "C", "C", "C", "F", "F", "F", "F", "F", "F", "F", "F", "F", "F", "F", "F", "Ti", "Te", "Te", "Te", "Ti", "Te", "Ti", "Ti", "Ti", "Ti", "Te", "Te", "Ti", "Te", "Te", "Ti", "Ti", "Ti", "Ti", "Te", "Te", "Ti", "Te", "Te", "Ti", "Ti"], "cartesian_positions_angstrom": [[-1.587, 4.545, -13.76], [-6.349, 6.296, -13.517], [-3.269, 2.179, -13.35], [-1.547, 7.113, -12.63], [-3.884, 5.688, -12.478], [-6.648, 1.383, -11.953], [-0.152, 5.102, -11.34], [-1.283, 2.731, -11.781], [-2.521, 3.137, -8.119], [-7.552, 3.13, -8.112], [-5.031, 3.137, -8.111], [-5.033, 6.695, -8.113], [-1.266, 1.281, -8.101], [-2.52, 6.705, -8.107], [0.002, 6.693, -8.107], [-3.77, 1.28, -8.103], [-6.287, 1.296, -8.097], [-3.78, 4.856, -8.098], [-6.299, 4.845, -8.09], [-1.253, 4.848, -8.086], [-2.519, 2.638, -6.87], [-5.031, 2.638, -6.866], [-5.037, 6.2, -6.866], [-7.554, 2.637, -6.863], [-1.26, 1.802, -6.865], [-3.774, 1.8, -6.866], [-2.516, 6.202, -6.863], [-6.292, 1.807, -6.859], [-7.553, 6.201, -6.86], [-3.777, 5.367, -6.858], [-6.294, 5.363, -6.856], [-1.259, 5.365, -6.85], [-2.521, 3.568, -5.668], [-5.036, 3.569, -5.666], [-2.518, 0.013, -5.666], [-1.258, 0.878, -5.664], [-7.553, 3.572, -5.665], [-7.553, 0.012, -5.662], [-5.034, 0.011, -5.665], [-3.775, 0.877, -5.663], [-3.777, 4.436, -5.662], [-6.294, 0.876, -5.662], [-6.294, 4.434, -5.659], [-1.262, 4.431, -5.657], [-5.034, 2.668, -4.405], [-2.517, 2.669, -4.406], [-7.555, 2.667, -4.407], [-3.776, 1.781, -4.404], [-6.293, 1.781, -4.406], [-5.036, 6.229, -4.405], [-6.294, 5.34, -4.404], [-1.261, 1.779, -4.406], [0.0, 6.229, -4.404], [-2.517, 6.231, -4.407], [-3.777, 5.34, -4.405], [-1.259, 5.34, -4.405], [0.0, 0.0, -3.147], [-1.259, 4.451, -3.147], [0.0, 3.561, -3.147], [-1.259, 0.89, -3.147], [-5.036, 0.0, -3.147], [-6.294, 4.451, -3.147], [-5.036, 3.561, -3.147], [-6.294, 0.89, -3.147], [-2.518, 0.0, -3.147], [-3.777, 4.451, -3.147], [-2.518, 3.561, -3.147], [-3.777, 0.89, -3.147], [-6.294, 1.78, -1.888], [0.0, 6.231, -1.888], [-6.294, 5.341, -1.888], [0.0, 2.67, -1.888], [-3.777, 1.78, -1.888], [-5.036, 6.231, -1.888], [-3.777, 5.341, -1.888], [-5.036, 2.67, -1.888], [-1.259, 1.78, -1.888], [-2.518, 6.231, -1.888], [-1.259, 5.341, -1.888], [-2.518, 2.67, -1.888], [-5.036, 3.561, -0.629], [-6.294, 0.89, -0.629], [-5.036, 0.0, -0.629], [-6.294, 4.451, -0.629], [-2.518, 3.561, -0.629], [-3.777, 0.89, -0.629], [-2.518, 0.0, -0.629], [-3.777, 4.451, -0.629], [0.0, 3.561, -0.629], [-1.259, 0.89, -0.629], [0.0, 0.0, -0.629], [-1.259, 4.451, -0.629], [-3.777, 5.341, 0.629], [-5.036, 2.67, 0.629], [-3.777, 1.78, 0.629], [-5.036, 6.231, 0.629], [-1.259, 5.341, 0.629], [-2.518, 2.67, 0.629], [-1.259, 1.78, 0.629], [-2.518, 6.231, 0.629], [-6.294, 5.341, 0.629], [-7.553, 2.67, 0.629], [-6.294, 1.78, 0.629], [-7.553, 6.231, 0.629], [-2.518, 0.0, 1.888], [-3.777, 4.451, 1.888], [-2.518, 3.561, 1.888], [-3.777, 0.89, 1.888], [0.0, 0.0, 1.888], [-1.259, 4.451, 1.888], [0.0, 3.561, 1.888], [-1.259, 0.89, 1.888], [-5.036, 0.0, 1.888], [-6.294, 4.451, 1.888], [-5.036, 3.561, 1.888], [-6.294, 0.89, 1.888], [-1.259, 1.78, 3.147], [-2.518, 6.231, 3.147], [-1.259, 5.341, 3.147], [-2.518, 2.67, 3.147], [-6.294, 1.78, 3.147], [-7.553, 6.231, 3.147], [-6.294, 5.341, 3.147], [-7.553, 2.67, 3.147], [-3.777, 1.78, 3.147], [-5.036, 6.231, 3.147], [-3.777, 5.341, 3.147], [-5.036, 2.67, 3.147], [-7.554, 3.56, 4.407], [-1.259, 4.452, 4.407], [-3.775, 4.449, 4.409], [-5.035, -0.0, 4.407], [-2.516, 3.561, 4.406], [0.001, -0.0, 4.405], [-5.035, 3.562, 4.405], [-1.258, 0.889, 4.404], [-3.777, 0.889, 4.405], [-6.294, 0.89, 4.407], [-6.295, 4.449, 4.407], [-2.518, 7.123, 4.406], [0.001, 6.23, 5.661], [-5.036, 2.67, 5.661], [-6.295, 5.342, 5.664], [-1.258, 5.342, 5.666], [-2.518, 6.23, 5.66], [-3.777, 1.783, 5.661], [-7.553, 2.667, 5.663], [-2.518, 2.67, 5.663], [-5.035, 6.229, 5.664], [-3.776, 5.343, 5.664], [-6.294, 1.782, 5.666], [-1.259, 1.781, 5.664], [-7.55, 0.014, 6.914], [-5.033, 0.014, 6.917], [-2.516, 0.016, 6.914], [-2.516, 3.574, 6.917], [-5.036, 3.575, 6.914], [-7.555, 3.572, 6.918], [-1.256, 0.876, 6.921], [-6.296, 4.435, 6.921], [-1.259, 4.439, 6.924], [-3.775, 0.879, 6.92], [-3.776, 4.436, 6.921], [-6.291, 0.877, 6.923], [-7.551, 6.205, 8.104], [-2.518, 6.208, 8.106], [-5.033, 6.204, 8.111], [-6.294, 5.372, 8.115], [-2.517, 2.647, 8.116], [-1.259, 5.375, 8.114], [-7.554, 2.646, 8.12], [-3.774, 5.369, 8.123], [-5.034, 2.648, 8.113], [-1.262, 1.809, 8.127], [-3.776, 1.815, 8.118], [-6.292, 1.811, 8.125], [-7.551, 6.745, 9.329], [-2.507, 6.737, 9.337], [-5.032, 6.733, 9.343], [-2.521, 3.172, 9.35], [-5.029, 3.173, 9.347], [-6.304, 4.884, 9.367], [-1.258, 4.883, 9.361], [-0.001, 3.164, 9.361], [-3.78, 4.879, 9.375], [-3.778, 1.334, 9.37], [-1.26, 1.334, 9.386], [-6.296, 1.329, 9.387], [0.015, 1.697, 12.8], [-1.142, 6.455, 12.437], [-2.168, 3.046, 13.015], [-4.946, 5.861, 13.516], [-7.282, 4.441, 13.694], [-5.562, 2.249, 14.389], [-2.49, 5.255, 14.581], [-7.236, 7.019, 14.815], [-0.643, 2.713, 15.461], [-5.482, 4.535, 15.923], [-2.162, 0.419, 15.989], [-2.994, 3.755, 16.796], [-0.582, 5.299, 16.812], [-5.73, 6.918, 17.205], [-6.758, 3.067, 17.923], [-3.245, 6.148, 18.138], [-0.575, 0.635, 18.285], [-1.583, 3.79, 19.238], [-6.46, 5.394, 19.399], [-2.944, 1.356, 19.618], [-3.98, 4.624, 20.332], [-1.583, 6.244, 20.731], [-6.726, 0.66, 20.743], [-0.002, 4.004, 21.548], [-4.234, 7.01, 21.604], [-1.513, 1.707, 22.098]]}}, {"contact_face": "(101)", "contact_strains_percent": [2.9, -5.6], "area_angstrom2": 53.8, "formula": "C180F24Te16Ti18", "electron_barrier_eV": 0.47, "hole_barrier_eV": 4.83, "interface_energy_J_per_m2": -4.05, "k_mesh": [4, 4, 1], "largest_force_eV_per_angstrom": 0.192, "relaxation_settled": false, "thickest_mixed_layer_angstrom": 0.0, "contact_atoms": 34, "contact_atoms_over_3.6_angstrom_from_the_semiconductors": 34, "structure_from_the_learned_potential": {"lattice_angstrom": [[0.0, 7.121, 0.0], [-7.553, 0.0, 0.0], [-1.384, 1.623, 37.258]], "species": ["Ti", "Ti", "Te", "Te", "Ti", "Te", "Te", "Ti", "F", "F", "F", "F", "F", "F", "F", "F", "F", "F", "F", "F", "C", "C", "C", "C", "C", "C", "C", "C", "C", "C", "C", "C", "C", "C", "C", "C", "C", "C", "C", "C", "C", "C", "C", "C", "C", "C", "C", "C", "C", "C", "C", "C", "C", "C", "C", "C", "C", "C", "C", "C", "C", "C", "C", "C", "C", "C", "C", "C", "C", "C", "C", "C", "C", "C", "C", "C", "C", "C", "C", "C", "C", "C", "C", "C", "C", "C", "C", "C", "C", "C", "C", "C", "C", "C", "C", "C", "C", "C", "C", "C", "C", "C", "C", "C", "C", "C", "C", "C", "C", "C", "C", "C", "C", "C", "C", "C", "C", "C", "C", "C", "C", "C", "C", "C", "C", "C", "C", "C", "C", "C", "C", "C", "C", "C", "C", "C", "C", "C", "C", "C", "C", "C", "C", "C", "C", "C", "C", "C", "C", "C", "C", "C", "C", "C", "C", "C", "C", "C", "C", "C", "C", "C", "C", "C", "C", "C", "C", "C", "C", "C", "C", "C", "C", "C", "C", "C", "C", "C", "C", "C", "C", "C", "C", "C", "C", "C", "C", "C", "C", "C", "C", "C", "C", "C", "C", "C", "C", "C", "C", "C", "F", "F", "F", "F", "F", "F", "F", "F", "F", "F", "F", "F", "Ti", "Te", "Te", "Te", "Ti", "Te", "Ti", "Ti", "Ti", "Ti", "Te", "Te", "Ti", "Te", "Te", "Ti", "Ti", "Ti", "Ti", "Te", "Te", "Ti", "Te", "Te", "Ti", "Ti"], "cartesian_positions_angstrom": [[-7.387, 3.656, -15.33], [-5.383, 0.974, -15.076], [-2.3, 4.82, -14.534], [-6.191, 5.752, -13.876], [-4.64, 3.38, -13.881], [-3.027, 1.202, -13.588], [-6.931, 2.172, -13.186], [-3.844, 5.948, -12.53], [-5.028, 6.645, -10.743], [-2.523, 6.646, -10.734], [-7.556, 6.652, -10.685], [-3.777, 4.805, -10.673], [-6.278, 4.817, -10.628], [-2.527, 3.11, -10.647], [-5.031, 3.103, -10.656], [-1.261, 4.813, -10.633], [-7.554, 3.109, -10.612], [-1.263, 1.238, -10.584], [-3.796, 1.236, -10.574], [-6.286, 1.218, -10.549], [-7.561, 6.194, -9.402], [-5.048, 6.196, -9.406], [-1.262, 5.355, -9.388], [-2.524, 6.186, -9.404], [-6.306, 5.36, -9.387], [-3.788, 5.366, -9.388], [-2.517, 2.638, -9.367], [-5.038, 2.641, -9.369], [-7.557, 2.629, -9.35], [-6.297, 1.797, -9.329], [-1.262, 1.793, -9.348], [-3.781, 1.803, -9.338], [-5.04, 0.01, -8.185], [-2.519, 3.576, -8.178], [-3.78, 4.434, -8.18], [-7.56, 0.006, -8.183], [-1.258, 4.436, -8.171], [-6.293, 4.442, -8.174], [-5.034, 3.579, -8.18], [-2.525, 0.004, -8.187], [-0.002, 3.572, -8.173], [-6.299, 0.869, -8.15], [-3.78, 0.875, -8.164], [-1.268, 0.865, -8.167], [-3.779, 5.342, -6.921], [-5.039, 6.226, -6.924], [-1.263, 5.343, -6.913], [-0.002, 6.229, -6.914], [-6.296, 5.34, -6.916], [-2.523, 6.226, -6.924], [-2.524, 2.664, -6.917], [-0.006, 2.67, -6.91], [-5.048, 2.672, -6.914], [-1.264, 1.77, -6.912], [-6.302, 1.775, -6.905], [-3.788, 1.774, -6.908], [-1.262, 4.448, -5.656], [-2.521, 7.12, -5.662], [-5.046, -0.002, -5.67], [-2.524, 3.556, -5.666], [-3.783, 4.449, -5.668], [-7.557, 0.003, -5.663], [-7.56, 3.555, -5.66], [-1.262, 0.89, -5.656], [-3.784, 0.888, -5.659], [-6.301, 0.89, -5.659], [-5.038, 3.561, -5.664], [-6.302, 4.448, -5.66], [-1.257, 5.341, -4.406], [-2.519, 6.221, -4.406], [-3.779, 1.774, -4.405], [-5.037, 6.228, -4.412], [-3.78, 5.337, -4.408], [-2.523, 2.668, -4.404], [0.001, 6.229, -4.414], [-5.032, 2.668, -4.411], [-6.295, 1.78, -4.406], [-1.266, 1.778, -4.402], [-0.003, 2.666, -4.405], [-6.295, 5.336, -4.411], [0.0, 0.0, -3.147], [-1.259, 4.451, -3.147], [0.0, 3.561, -3.147], [-1.259, 0.89, -3.147], [-5.036, 0.0, -3.147], [-6.294, 4.451, -3.147], [-5.036, 3.561, -3.147], [-6.294, 0.89, -3.147], [-2.518, 0.0, -3.147], [-3.777, 4.451, -3.147], [-2.518, 3.561, -3.147], [-3.777, 0.89, -3.147], [-6.294, 1.78, -1.888], [0.0, 6.231, -1.888], [-6.294, 5.341, -1.888], [0.0, 2.67, -1.888], [-3.777, 1.78, -1.888], [-5.036, 6.231, -1.888], [-3.777, 5.341, -1.888], [-5.036, 2.67, -1.888], [-1.259, 1.78, -1.888], [-2.518, 6.231, -1.888], [-1.259, 5.341, -1.888], [-2.518, 2.67, -1.888], [-5.036, 3.561, -0.629], [-6.294, 0.89, -0.629], [-5.036, 0.0, -0.629], [-6.294, 4.451, -0.629], [-2.518, 3.561, -0.629], [-3.777, 0.89, -0.629], [-2.518, 0.0, -0.629], [-3.777, 4.451, -0.629], [0.0, 3.561, -0.629], [-1.259, 0.89, -0.629], [0.0, 0.0, -0.629], [-1.259, 4.451, -0.629], [-3.777, 5.341, 0.629], [-5.036, 2.67, 0.629], [-3.777, 1.78, 0.629], [-5.036, 6.231, 0.629], [-1.259, 5.341, 0.629], [-2.518, 2.67, 0.629], [-1.259, 1.78, 0.629], [-2.518, 6.231, 0.629], [-6.294, 5.341, 0.629], [-7.553, 2.67, 0.629], [-6.294, 1.78, 0.629], [-7.553, 6.231, 0.629], [-2.518, 0.0, 1.888], [-3.777, 4.451, 1.888], [-2.518, 3.561, 1.888], [-3.777, 0.89, 1.888], [0.0, 0.0, 1.888], [-1.259, 4.451, 1.888], [0.0, 3.561, 1.888], [-1.259, 0.89, 1.888], [-5.036, 0.0, 1.888], [-6.294, 4.451, 1.888], [-5.036, 3.561, 1.888], [-6.294, 0.89, 1.888], [-1.259, 1.78, 3.147], [-2.518, 6.231, 3.147], [-1.259, 5.341, 3.147], [-2.518, 2.67, 3.147], [-6.294, 1.78, 3.147], [-7.553, 6.231, 3.147], [-6.294, 5.341, 3.147], [-7.553, 2.67, 3.147], [-3.777, 1.78, 3.147], [-5.036, 6.231, 3.147], [-3.777, 5.341, 3.147], [-5.036, 2.67, 3.147], [-7.555, 0.004, 4.399], [-6.295, 0.892, 4.399], [-6.293, 4.45, 4.41], [-1.258, 4.449, 4.408], [-3.772, 4.447, 4.405], [-3.775, 0.897, 4.408], [-1.258, 0.89, 4.404], [-5.035, 0.004, 4.406], [0.002, 3.561, 4.402], [-2.515, 3.562, 4.403], [-5.033, 3.565, 4.406], [-2.52, 0.006, 4.406], [-6.294, 5.351, 5.651], [-1.261, 1.78, 5.657], [-3.772, 5.342, 5.65], [-1.256, 5.348, 5.658], [-7.553, 6.237, 5.65], [-6.294, 1.778, 5.66], [-3.78, 1.79, 5.668], [-5.03, 6.23, 5.652], [-2.516, 2.669, 5.662], [-2.517, 6.232, 5.654], [-5.037, 2.669, 5.656], [-0.002, 2.669, 5.661], [-6.287, 4.447, 6.902], [-1.256, 4.451, 6.915], [-1.257, 0.88, 6.917], [-3.774, 4.444, 6.905], [-3.77, 0.88, 6.928], [-6.294, 0.873, 6.913], [-2.514, 0.013, 6.912], [-5.033, 0.016, 6.91], [-7.549, 3.582, 6.913], [0.001, 0.017, 6.913], [-2.517, 3.585, 6.929], [-5.029, 3.579, 6.91], [-6.292, 5.382, 8.08], [-3.775, 5.368, 8.085], [-1.253, 5.377, 8.106], [-2.515, 6.199, 8.097], [-7.55, 6.209, 8.112], [-5.032, 6.207, 8.097], [-1.249, 1.803, 8.129], [-6.288, 1.798, 8.114], [-3.76, 1.814, 8.145], [-5.026, 2.636, 8.103], [-2.5, 2.651, 8.132], [-7.544, 2.648, 8.11], [-6.272, 4.855, 9.317], [-1.255, 4.864, 9.361], [-3.767, 4.855, 9.35], [-1.24, 1.298, 9.396], [-6.291, 1.301, 9.385], [-3.781, 1.33, 9.459], [-2.532, 6.725, 9.348], [-5.03, 6.72, 9.356], [-7.535, 6.696, 9.374], [0.002, 3.158, 9.375], [-5.045, 3.147, 9.396], [-2.493, 3.145, 9.438], [-3.846, 2.93, 11.26], [-6.274, 3.938, 11.95], [-2.528, 4.929, 12.4], [-7.133, 0.343, 12.749], [-1.005, 2.66, 12.794], [-3.381, 1.212, 13.35], [-0.194, 5.088, 13.955], [-5.796, 2.394, 14.095], [-2.896, 3.519, 14.847], [-0.956, 1.008, 15.07], [-5.333, 4.831, 15.312], [-1.836, 5.749, 16.077], [-0.166, 3.415, 16.202], [-6.078, 1.069, 16.46], [-2.537, 2.021, 17.168], [-6.923, 5.776, 17.431], [-4.989, 3.324, 17.621], [-2.038, 4.387, 18.514], [-0.097, 1.932, 18.604], [-4.494, 5.707, 18.912], [-0.902, 6.639, 19.602], [-6.847, 4.285, 19.871], [-5.208, 1.938, 20.013], [-1.662, 2.836, 20.771], [-6.063, -0.448, 21.08], [-4.119, 4.16, 21.188]]}, "structure_relaxed_in_r2scan": {"lattice_angstrom": [[0.0, 7.121, 0.0], [-7.553, 0.0, 0.0], [-1.35, 1.776, 38.902]], "species": ["Ti", "Ti", "Te", "Te", "Ti", "Te", "Te", "Ti", "F", "F", "F", "F", "F", "F", "F", "F", "F", "F", "F", "F", "C", "C", "C", "C", "C", "C", "C", "C", "C", "C", "C", "C", "C", "C", "C", "C", "C", "C", "C", "C", "C", "C", "C", "C", "C", "C", "C", "C", "C", "C", "C", "C", "C", "C", "C", "C", "C", "C", "C", "C", "C", "C", "C", "C", "C", "C", "C", "C", "C", "C", "C", "C", "C", "C", "C", "C", "C", "C", "C", "C", "C", "C", "C", "C", "C", "C", "C", "C", "C", "C", "C", "C", "C", "C", "C", "C", "C", "C", "C", "C", "C", "C", "C", "C", "C", "C", "C", "C", "C", "C", "C", "C", "C", "C", "C", "C", "C", "C", "C", "C", "C", "C", "C", "C", "C", "C", "C", "C", "C", "C", "C", "C", "C", "C", "C", "C", "C", "C", "C", "C", "C", "C", "C", "C", "C", "C", "C", "C", "C", "C", "C", "C", "C", "C", "C", "C", "C", "C", "C", "C", "C", "C", "C", "C", "C", "C", "C", "C", "C", "C", "C", "C", "C", "C", "C", "C", "C", "C", "C", "C", "C", "C", "C", "C", "C", "C", "C", "C", "C", "C", "C", "C", "C", "C", "C", "C", "C", "C", "C", "C", "F", "F", "F", "F", "F", "F", "F", "F", "F", "F", "F", "F", "Ti", "Te", "Te", "Te", "Ti", "Te", "Ti", "Ti", "Ti", "Ti", "Te", "Te", "Ti", "Te", "Te", "Ti", "Ti", "Ti", "Ti", "Te", "Te", "Ti", "Te", "Te", "Ti", "Ti"], "cartesian_positions_angstrom": [[-7.276, 3.509, -16.246], [-5.318, 0.931, -15.848], [-2.142, 4.699, -15.726], [-6.409, 5.722, -14.717], [-4.594, 3.431, -14.858], [-2.911, 1.344, -14.399], [-6.799, 2.212, -13.859], [-3.87, 5.998, -14.343], [-5.045, 6.716, -10.626], [-2.513, 6.717, -10.622], [-7.552, 6.708, -10.626], [-3.777, 4.858, -10.629], [-6.299, 4.863, -10.628], [-2.512, 3.153, -10.619], [-5.038, 3.16, -10.612], [-1.263, 4.866, -10.629], [-7.55, 3.159, -10.617], [-1.258, 1.316, -10.629], [-3.772, 1.306, -10.621], [-6.296, 1.304, -10.616], [-7.554, 6.205, -9.384], [-5.036, 6.204, -9.383], [-1.259, 5.367, -9.384], [-2.518, 6.203, -9.382], [-6.295, 5.369, -9.386], [-3.777, 5.368, -9.388], [-2.516, 2.644, -9.378], [-5.037, 2.646, -9.374], [-7.553, 2.646, -9.38], [-6.295, 1.809, -9.376], [-1.257, 1.808, -9.382], [-3.777, 1.81, -9.378], [-5.034, 0.012, -8.182], [-2.518, 3.574, -8.182], [-3.777, 4.439, -8.184], [-7.554, 0.013, -8.183], [-1.258, 4.437, -8.182], [-6.295, 4.44, -8.183], [-5.036, 3.575, -8.178], [-2.52, 0.01, -8.182], [0.001, 3.574, -8.181], [-6.293, 0.877, -8.179], [-3.776, 0.878, -8.181], [-1.262, 0.876, -8.183], [-3.776, 5.344, -6.925], [-5.036, 6.231, -6.924], [-1.257, 5.341, -6.925], [0.001, 6.232, -6.925], [-6.294, 5.342, -6.925], [-2.516, 6.23, -6.923], [-2.517, 2.67, -6.925], [0.0, 2.67, -6.925], [-5.035, 2.67, -6.922], [-1.258, 1.78, -6.926], [-6.295, 1.781, -6.923], [-3.776, 1.78, -6.922], [-1.257, 4.451, -5.666], [-2.516, 7.122, -5.665], [-5.035, 0.001, -5.665], [-2.517, 3.561, -5.667], [-3.776, 4.451, -5.666], [-7.554, -0.002, -5.664], [-7.552, 3.559, -5.666], [-1.258, 0.892, -5.666], [-3.776, 0.891, -5.663], [-6.295, 0.89, -5.665], [-5.035, 3.561, -5.665], [-6.294, 4.451, -5.666], [-1.26, 5.34, -4.406], [-2.518, 6.231, -4.407], [-3.776, 1.781, -4.405], [-5.034, 6.232, -4.407], [-3.776, 5.34, -4.407], [-2.517, 2.672, -4.407], [0.001, 6.229, -4.405], [-5.036, 2.67, -4.406], [-6.295, 1.78, -4.406], [-1.259, 1.78, -4.406], [-0.001, 2.67, -4.405], [-6.292, 5.34, -4.406], [0.0, 0.0, -3.147], [-1.259, 4.451, -3.147], [0.0, 3.561, -3.147], [-1.259, 0.89, -3.147], [-5.036, 0.0, -3.147], [-6.294, 4.451, -3.147], [-5.036, 3.561, -3.147], [-6.294, 0.89, -3.147], [-2.518, 0.0, -3.147], [-3.777, 4.451, -3.147], [-2.518, 3.561, -3.147], [-3.777, 0.89, -3.147], [-6.294, 1.78, -1.888], [0.0, 6.231, -1.888], [-6.294, 5.341, -1.888], [0.0, 2.67, -1.888], [-3.777, 1.78, -1.888], [-5.036, 6.231, -1.888], [-3.777, 5.341, -1.888], [-5.036, 2.67, -1.888], [-1.259, 1.78, -1.888], [-2.518, 6.231, -1.888], [-1.259, 5.341, -1.888], [-2.518, 2.67, -1.888], [-5.036, 3.561, -0.629], [-6.294, 0.89, -0.629], [-5.036, 0.0, -0.629], [-6.294, 4.451, -0.629], [-2.518, 3.561, -0.629], [-3.777, 0.89, -0.629], [-2.518, 0.0, -0.629], [-3.777, 4.451, -0.629], [0.0, 3.561, -0.629], [-1.259, 0.89, -0.629], [0.0, 0.0, -0.629], [-1.259, 4.451, -0.629], [-3.777, 5.341, 0.629], [-5.036, 2.67, 0.629], [-3.777, 1.78, 0.629], [-5.036, 6.231, 0.629], [-1.259, 5.341, 0.629], [-2.518, 2.67, 0.629], [-1.259, 1.78, 0.629], [-2.518, 6.231, 0.629], [-6.294, 5.341, 0.629], [-7.553, 2.67, 0.629], [-6.294, 1.78, 0.629], [-7.553, 6.231, 0.629], [-2.518, 0.0, 1.888], [-3.777, 4.451, 1.888], [-2.518, 3.561, 1.888], [-3.777, 0.89, 1.888], [0.0, 0.0, 1.888], [-1.259, 4.451, 1.888], [0.0, 3.561, 1.888], [-1.259, 0.89, 1.888], [-5.036, 0.0, 1.888], [-6.294, 4.451, 1.888], [-5.036, 3.561, 1.888], [-6.294, 0.89, 1.888], [-1.259, 1.78, 3.147], [-2.518, 6.231, 3.147], [-1.259, 5.341, 3.147], [-2.518, 2.67, 3.147], [-6.294, 1.78, 3.147], [-7.553, 6.231, 3.147], [-6.294, 5.341, 3.147], [-7.553, 2.67, 3.147], [-3.777, 1.78, 3.147], [-5.036, 6.231, 3.147], [-3.777, 5.341, 3.147], [-5.036, 2.67, 3.147], [-7.553, 0.001, 4.406], [-6.294, 0.89, 4.406], [-6.294, 4.451, 4.405], [-1.259, 4.452, 4.406], [-3.777, 4.451, 4.406], [-3.777, 0.89, 4.406], [-1.259, 0.891, 4.405], [-5.035, 0.0, 4.406], [-0.0, 3.561, 4.405], [-2.518, 3.561, 4.406], [-5.035, 3.56, 4.407], [-2.518, 0.001, 4.406], [-6.294, 5.342, 5.662], [-1.259, 1.781, 5.663], [-3.777, 5.34, 5.663], [-1.259, 5.342, 5.664], [-7.554, 6.231, 5.664], [-6.294, 1.781, 5.664], [-3.777, 1.781, 5.664], [-5.035, 6.23, 5.664], [-2.518, 2.67, 5.666], [-2.519, 6.23, 5.664], [-5.035, 2.67, 5.667], [-0.0, 2.67, 5.663], [-6.294, 4.439, 6.916], [-1.26, 4.438, 6.919], [-1.26, 0.878, 6.92], [-3.776, 4.439, 6.92], [-3.777, 0.879, 6.922], [-6.296, 0.878, 6.92], [-2.518, 0.013, 6.924], [-5.036, 0.015, 6.922], [-7.553, 3.573, 6.921], [-0.002, 0.013, 6.924], [-2.518, 3.573, 6.927], [-5.035, 3.574, 6.927], [-6.295, 5.368, 8.11], [-3.778, 5.366, 8.116], [-1.259, 5.366, 8.117], [-2.518, 6.202, 8.124], [-7.554, 6.203, 8.127], [-5.036, 6.204, 8.12], [-1.26, 1.805, 8.119], [-6.296, 1.805, 8.12], [-3.778, 1.805, 8.122], [-5.036, 2.639, 8.129], [-2.519, 2.64, 8.13], [-7.555, 2.643, 8.122], [-6.294, 4.846, 9.343], [-1.26, 4.848, 9.352], [-3.778, 4.838, 9.348], [-1.26, 1.283, 9.353], [-6.298, 1.283, 9.355], [-3.779, 1.281, 9.361], [-2.52, 6.695, 9.373], [-5.037, 6.695, 9.37], [-7.549, 6.684, 9.38], [-0.003, 3.138, 9.369], [-5.031, 3.129, 9.385], [-2.514, 3.134, 9.385], [-4.069, 2.971, 12.74], [-6.55, 3.844, 12.447], [-2.46, 4.973, 12.912], [-7.214, 0.316, 13.501], [-1.161, 2.596, 13.702], [-3.42, 0.954, 14.301], [-0.267, 5.032, 14.686], [-5.828, 2.394, 14.721], [-2.978, 3.536, 15.374], [-0.995, 1.0, 15.888], [-5.399, 4.808, 15.991], [-1.892, 5.719, 16.821], [-0.224, 3.41, 16.866], [-6.09, 1.076, 17.179], [-2.601, 2.124, 17.88], [-6.95, 5.72, 18.098], [-5.041, 3.356, 18.345], [-2.072, 4.439, 19.316], [-0.158, 2.054, 19.238], [-4.529, 5.749, 19.621], [-0.834, 6.694, 20.32], [-6.814, 4.366, 20.709], [-5.254, 2.006, 20.746], [-1.592, 2.866, 21.534], [-6.006, -0.32, 21.984], [-4.026, 4.186, 21.81]]}}], "notes_on_the_results": {"notes": ["the relaxation of cell 4 stopped before it had settled, so those values aren't a fully relaxed interface's", "the search could add or remove atoms at the chemical potentials given, as if from a reservoir, and the interface energy includes what that gained; had the two crystals been their only source, with pure elements left over, the same cells would give −4.05 J/m², or less if those elements reacted in turn"]}, "run_times": ["structure search with the learned potential PET-MAD, 4 runs (214 to 239 atoms): 1,689 to 3,066 s each on 16 vCPUs (AMD EPYC).", "r²SCAN relaxation in our DFT code, 4 runs (214 to 239 atoms): 495 to 2,097 s each on 16 vCPUs (AMD EPYC, Intel Xeon).", "r²SCAN single point in our DFT code, 4 runs (214 to 239 atoms): 535 to 1,327 s each on 16 vCPUs (AMD EPYC, Intel Xeon)."]}